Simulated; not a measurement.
{"material": "amorphous Nb₀.₈Si₀.₂O₂.₄ on GaP", "family": "amorphous insulators on silicon, germanium and other cubic channels", "design": {"channel": "GaP", "host": "Nb", "guest": "Si", "share": 0.2, "nitrogen": 0}, "what": "one cell of amorphous Nb₀.₈Si₀.₂O₂.₄", "formula": "Nb24O72Si6", "method": "Quenched from the melt with the learned potential PET-MAD, which also gave the vibrations, and relaxed with its cell in r²SCAN (our DFT code). The gap with vibrations is from one snapshot, so its difference from the gap at rest is noisy. A gap is at Γ. It passes over one filled level for every 20 anions, and up to as many empty ones that are spread over fewer than ten atoms. Our DFT code is version 0.2.0, and VASP is version 6.6.1, in our patched build r10. PET-MAD gives forces in two ways, as the gradient of its energy and by a quicker direct prediction, which needn't agree with it. This cell was quenched with the gradient, and the glasses in the method's own check against measurements with the direct forces. The optical permittivity is from r²SCAN in VASP.", "check_against_measurements": {"summary": "This method failed its check, against internal photoemission from one group on 12 channels and photoemission from seven groups on silicon. Between channels, a change in the insulator's conduction edge over the channel's valence edge was 0.68 eV off (root mean square), where 0.5 was allowed and predicting no change gives 0.70. A change of insulator was 0.69 eV off for electrons, against 0.64, and 0.87 for holes, against 0.92. Without silica, both were about twice as far off as predicting no change. Against internal photoemission, the conduction edges of insulators other than silica lay 0.5 eV too low on silicon, on average, and 0.5 eV too high on germanium. Barriers for holes were 0.7 eV too high on average, and Al₂O₃'s and HfO₂'s on silicon 0.9 to 2.3 eV too high. Nine of the alloy channels weren't compared, SiGe among them. The channel's gap, which the barrier for electrons subtracts, is unchecked, as are the density, the permittivity and the bonds.", "properties": {}}, "caveats": ["By our own rule, a cell is partly crystallised if its cations' strongest Bragg peak is over half a perfect crystal's. Glassy ones have 0.15 to 0.4 of it, and some lie between.", "The hybrid's gaps of these glasses can miss those of real films by about 2 eV either way. Silica's is 9.9 eV against a measured 8.9 (Afanas'ev and Stesmans, 2000)."], "quench_ps": 13.8, "partly_crystallised": false, "density_g_cm3": 3.521, "optical_permittivity_zz": 3.767, "gap_ev": {"r2scan": 3.462, "hse06": 4.495, "dielectric_dependent_pbe0": 5.4, "dielectric_dependent_pbe0_with_vibrations": 4.909}, "cations": {"Nb": {"anions_around": 5.333, "median_bond_angstrom": 1.938}, "Si": {"anions_around": 4.0, "median_bond_angstrom": 1.624}}, "largest_force_left_ev_angstrom": 0.037, "structure_from_learned_potential": {"lattice_angstrom": [[11.929, 0.0, 0.0], [0.0, 11.929, 0.0], [0.0, 0.0, 11.929]], "sites_fractional": [["Nb", 0.4249, 0.8084, 0.4802], ["Nb", 0.7809, 0.9375, 0.0733], ["O", 0.0094, 0.742, 0.0622], ["O", 0.9338, 0.8329, 0.3049], ["Si", 0.7701, 0.6424, 0.5076], ["O", 0.4155, 0.352, 0.9398], ["O", 0.8576, 0.2709, 0.3036], ["Nb", 0.073, 0.8638, 0.1555], ["O", 0.4183, 0.5707, 0.9749], ["O", 0.6096, 0.2257, 0.8714], ["Nb", 0.5834, 0.3411, 0.2095], ["O", 0.3869, 0.5469, 0.2017], ["O", 0.5517, 0.4484, 0.325], ["O", 0.5404, 0.8847, 0.812], ["Si", 0.1907, 0.7077, 0.3612], ["Nb", 0.9251, 0.3311, 0.7678], ["O", 0.2019, 0.992, 0.6747], ["O", 0.1603, 0.7531, 0.2378], ["O", 0.4505, 0.9084, 0.3821], ["O", 0.69, 0.295, 0.0874], ["Nb", 0.673, 0.4056, 0.5848], ["O", 0.7965, 0.0931, 0.0159], ["O", 0.8945, 0.0528, 0.3484], ["O", 0.0549, 0.8204, 0.64], ["O", 0.7418, 0.9067, 0.2195], ["O", 0.2631, 0.7895, 0.4373], ["O", 0.3513, 0.3946, 0.4258], ["O", 0.2637, 0.4224, 0.6491], ["Nb", 0.0847, 0.4147, 0.9858], ["O", 0.9715, 0.033, 0.687], ["Si", 0.033, 0.064, 0.3479], ["Nb", 0.5072, 0.3289, 0.8174], ["O", 0.8147, 0.9133, 0.7631], ["Nb", 0.757, 0.161, 0.3945], ["Si", 0.5399, 0.9422, 0.6892], ["O", 0.232, 0.8394, 0.8555], ["O", 0.1837, 0.4743, 0.8639], ["O", 0.0935, 0.4846, 0.5517], ["O", 0.9379, 0.7238, 0.8196], ["Si", 0.2861, 0.9103, 0.9601], ["Nb", 0.9952, 0.3221, 0.2605], ["O", 0.9416, 0.944, 0.1036], ["O", 0.0992, 0.3826, 0.3821], ["O", 0.991, 0.4722, 0.7419], ["Nb", 0.1492, 0.5088, 0.7178], ["O", 0.4103, 0.868, 0.9914], ["O", 0.4262, 0.0183, 0.6833], ["O", 0.6944, 0.3016, 0.4774], ["O", 0.6664, 0.5581, 0.534], ["O", 0.1843, 0.6568, 0.7091], ["Nb", 0.2162, 0.3695, 0.5024], ["O", 0.1835, 0.1819, 0.7441], ["Nb", 0.9051, 0.6803, 0.9609], ["Nb", 0.2043, 0.8215, 0.701], ["O", 0.7636, 0.5883, 0.9697], ["O", 0.3023, 0.0382, 0.9084], ["Nb", 0.607, 0.5718, 0.9696], ["O", 0.0407, 0.305, 0.8807], ["O", 0.8332, 0.3448, 0.9105], ["Nb", 0.3791, 0.4571, 0.0629], ["O", 0.6453, 0.0301, 0.6787], ["O", 0.337, 0.8118, 0.6335], ["O", 0.0676, 0.1853, 0.2972], ["O", 0.7479, 0.7408, 0.4177], ["O", 0.8163, 0.6948, 0.6243], ["O", 0.2, 0.2245, 0.5303], ["O", 0.6961, 0.024, 0.3984], ["Nb", 0.8124, 0.8859, 0.3693], ["O", 0.4429, 0.3176, 0.1606], ["Nb", 0.8988, 0.8227, 0.6693], ["O", 0.8066, 0.8025, 0.9993], ["O", 0.8502, 0.9025, 0.5395], ["O", 0.997, 0.2499, 0.655], ["O", 0.5426, 0.8519, 0.5888], ["O", 0.9898, 0.5331, 0.9853], ["O", 0.0965, 0.975, 0.2698], ["O", 0.4613, 0.6572, 0.423], ["O", 0.0182, 0.3245, 0.1072], ["O", 0.2466, 0.5819, 0.3683], ["O", 0.5775, 0.7269, 0.9602], ["Nb", 0.4085, 0.5284, 0.3514], ["Nb", 0.8012, 0.0616, 0.6827], ["Nb", 0.7447, 0.229, 0.9597], ["O", 0.817, 0.1738, 0.7885], ["O", 0.2228, 0.432, 0.0718], ["O", 0.5414, 0.3709, 0.659], ["O", 0.6357, 0.219, 0.2921], ["O", 0.6258, 0.9367, 0.0112], ["O", 0.8689, 0.5522, 0.4709], ["O", 0.8124, 0.1426, 0.5485], ["Nb", 0.014, 0.5346, 0.416], ["Nb", 0.3129, 0.0982, 0.7635], ["O", 0.4009, 0.2287, 0.7553], ["O", 0.065, 0.6803, 0.4161], ["Nb", 0.0892, 0.1122, 0.6264], ["O", 0.7884, 0.3859, 0.6834], ["Si", 0.5394, 0.857, 0.9448], ["O", 0.5773, 0.4837, 0.0961], ["O", 0.5851, 0.4748, 0.8481], ["O", 0.9676, 0.4874, 0.2732], ["O", 0.0695, 0.0568, 0.4785], ["O", 0.1941, 0.908, 0.059]]}, "structure_after_r2scan": {"lattice_angstrom": [[11.758, -0.029, 0.021], [-0.029, 11.806, 0.219], [0.021, 0.219, 12.066]], "sites_fractional": [["Nb", 0.4285, 0.8132, 0.4798], ["Nb", 0.7792, 0.941, 0.0718], ["O", 0.0075, 0.7405, 0.0647], ["O", 0.9336, 0.8256, 0.2942], ["Si", 0.7731, 0.6352, 0.5095], ["O", 0.4198, 0.3589, 0.9546], ["O", 0.859, 0.2747, 0.3122], ["Nb", 0.07, 0.8606, 0.1606], ["O", 0.4175, 0.5798, 0.9733], ["O", 0.6061, 0.225, 0.8785], ["Nb", 0.5842, 0.3463, 0.2123], ["O", 0.3872, 0.5579, 0.2037], ["O", 0.5623, 0.4575, 0.3225], ["O", 0.5261, 0.8992, 0.8104], ["Si", 0.1938, 0.7059, 0.3649], ["Nb", 0.9248, 0.3237, 0.7705], ["O", 0.1939, 0.99, 0.682], ["O", 0.1623, 0.7479, 0.2406], ["O", 0.458, 0.9141, 0.3805], ["O", 0.687, 0.3012, 0.0882], ["Nb", 0.6687, 0.3965, 0.5855], ["O", 0.8012, 0.1008, 0.0266], ["O", 0.8944, 0.05, 0.3427], ["O", 0.0612, 0.8136, 0.6348], ["O", 0.7364, 0.9037, 0.2153], ["O", 0.2681, 0.791, 0.4337], ["O", 0.3634, 0.3931, 0.4238], ["O", 0.2759, 0.4181, 0.6417], ["Nb", 0.0855, 0.4125, 0.9822], ["O", 0.9642, 0.0128, 0.6828], ["Si", 0.0346, 0.0633, 0.3449], ["Nb", 0.5037, 0.3339, 0.8281], ["O", 0.7939, 0.9069, 0.7427], ["Nb", 0.755, 0.1558, 0.3971], ["Si", 0.5317, 0.9568, 0.6866], ["O", 0.2322, 0.8328, 0.8599], ["O", 0.1932, 0.448, 0.8565], ["O", 0.0996, 0.4765, 0.5518], ["O", 0.9419, 0.7384, 0.8181], ["Si", 0.2824, 0.9063, 0.9612], ["Nb", 0.9965, 0.3255, 0.2609], ["O", 0.9414, 0.9437, 0.1042], ["O", 0.1006, 0.3794, 0.3834], ["O", 0.9979, 0.4626, 0.7378], ["Nb", 0.1592, 0.4979, 0.7142], ["O", 0.409, 0.8673, 0.9959], ["O", 0.4169, 0.0338, 0.6722], ["O", 0.6842, 0.2895, 0.4825], ["O", 0.6648, 0.5532, 0.5378], ["O", 0.1932, 0.6483, 0.7165], ["Nb", 0.2245, 0.3668, 0.4984], ["O", 0.1758, 0.1838, 0.7378], ["Nb", 0.9071, 0.6878, 0.9577], ["Nb", 0.2046, 0.8152, 0.7062], ["O", 0.7669, 0.5925, 0.9707], ["O", 0.2952, 0.036, 0.907], ["Nb", 0.6079, 0.5781, 0.9668], ["O", 0.0343, 0.2952, 0.886], ["O", 0.8259, 0.3522, 0.9047], ["Nb", 0.3787, 0.4677, 0.0687], ["O", 0.6371, 0.0488, 0.681], ["O", 0.3344, 0.8167, 0.6311], ["O", 0.0716, 0.1864, 0.2918], ["O", 0.748, 0.733, 0.4157], ["O", 0.8239, 0.6892, 0.6211], ["O", 0.2033, 0.2202, 0.5312], ["O", 0.6953, 0.0161, 0.3988], ["Nb", 0.8129, 0.879, 0.3627], ["O", 0.4389, 0.3264, 0.1726], ["Nb", 0.9008, 0.8247, 0.6603], ["O", 0.8089, 0.8116, 0.9917], ["O", 0.8641, 0.8887, 0.5206], ["O", 0.9874, 0.2357, 0.657], ["O", 0.541, 0.866, 0.5904], ["O", 0.9988, 0.5369, 0.9685], ["O", 0.0982, 0.9717, 0.2722], ["O", 0.4668, 0.6621, 0.4238], ["O", 0.0099, 0.3319, 0.1071], ["O", 0.2496, 0.5782, 0.3767], ["O", 0.5815, 0.735, 0.952], ["Nb", 0.4174, 0.534, 0.3514], ["Nb", 0.7972, 0.0656, 0.6894], ["Nb", 0.742, 0.2341, 0.9645], ["O", 0.8187, 0.1683, 0.8008], ["O", 0.2195, 0.4397, 0.0719], ["O", 0.539, 0.3673, 0.6678], ["O", 0.6354, 0.2197, 0.2938], ["O", 0.6248, 0.9457, 0.0035], ["O", 0.8698, 0.5421, 0.4727], ["O", 0.8146, 0.1342, 0.5475], ["Nb", 0.0177, 0.5309, 0.4174], ["Nb", 0.3061, 0.1015, 0.7644], ["O", 0.3907, 0.2348, 0.7778], ["O", 0.0666, 0.6796, 0.4218], ["Nb", 0.0845, 0.1053, 0.6236], ["O", 0.7878, 0.3773, 0.6802], ["Si", 0.5366, 0.865, 0.9411], ["O", 0.5764, 0.4913, 0.096], ["O", 0.585, 0.481, 0.8497], ["O", 0.974, 0.4934, 0.2735], ["O", 0.0675, 0.0572, 0.4762], ["O", 0.191, 0.9048, 0.0606]]}, "run_times": ["r²SCAN and HSE06 on the channel's crystal in our DFT code (8 atoms): 15 s on 16 vCPUs (AMD EPYC).", "melt and quench of the insulator on the channel with PET-MAD, 10 runs (219 atoms): 562 to 2,182 s each on 16 vCPUs (AMD EPYC, Intel Xeon).", "r²SCAN relaxation of the stack in our DFT code, 10 runs (219 atoms): 243 to 984 s each on 16 vCPUs (AMD EPYC, Intel Xeon).", "melt, quench and vibrations of the glass with PET-MAD, on its energy's gradient, 6 runs (102 atoms): 3,851 to 4,042 s each on 4 vCPUs (AMD EPYC).", "r²SCAN relaxation of the glass in our DFT code, 6 runs (102 atoms): 176 to 1,251 s each on 16 vCPUs (AMD EPYC, Intel Xeon).", "levels of the glass in our DFT code, once with HSE06 and twice with dielectric-dependent PBE0, 6 runs (102 atoms): 224 to 452 s each on 16 vCPUs (AMD EPYC, Intel Xeon)."]}